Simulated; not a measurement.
{"formula": "BaVS3", "space_group": "Pnma", "property": "relaxed structure and formation energy", "method": {"name": "r²SCAN", "program": "dft", "known_error": "On compounds other than oxides and halides in our tests, it missed measured formation enthalpies by 0.06 eV per atom and volumes by 1.6% on average. Its competing phases and elements may have used any of our builds. Put on one zero, their energies agreed within 0.13 meV per atom in nine of ten, but about one magnetic run in fifty ended in another state."}, "notes": ["The hull is built from a list of measured and predicted phases of these elements, in the same method. Most of those were relaxed by a learned potential and then loosely by DFT, which in a few left the potential's cell as it was.", "In our tests the cohesive energies of 22 transition metals missed by 0.4 eV per atom on average, and a compound carries its elements' errors in proportion.", "A label such as S1 counts that element's sites, in the structure's order.", "The formation energy is relative to bcc Ba, bcc V and orthorhombic S₈.", "r²SCAN can choose the wrong magnetic order, or give one to a crystal that really has none."], "caution": "Some of these results are doubtful; see the notes after them.", "values": {"formation_energy_eV_per_atom": -1.666, "energy_above_hull_meV_per_atom": 9, "cohesive_energy_eV_per_atom": 4.78, "band_gap_eV": 0.78, "gap_is_direct": false, "least_direct_gap_eV": 0.86, "density_g_per_cm3": 3.98, "volume_Å3_per_atom": 23.73, "magnetic_order": "ferromagnetic", "kind_of_order_is_decided_in_this_method": false, "net_moment_μB_per_formula_unit": 1.0, "dimensions_of_bonding": 3, "is_polar": false, "nearest_neighbours_Å": {"V–S": 2.14, "Ba–S": 3.24}, "neighbours": {"Ba": "10 S at 3.24 to 3.61 Å [2 more S at 4.10 Å]", "V": "5 S (1 at 2.14, 2 at 2.33 and 2 at 2.36 Å) [VS₅ square pyramid]", "S1": "1 V at 2.14 Å and 4 Ba (1 at 3.24, 1 at 3.44 and 2 at 3.48 Å)", "S2": "2 V at 2.33 and 2.36 Å (84° apart) and 3 Ba (2 at 3.29 and 1 at 3.61 Å)"}, "shortest_distances_of_other_pairs_Å": {"V–V": 3.14, "Ba–V": 3.88}, "lowest_mixture_of_other_formulas": [{"formula": "Ba3V2S7", "space_group": "P6_3", "share_of_atoms": 0.48, "formation_energy_eV_per_atom": -1.826, "structure_is_by_analogy": true}, {"formula": "Ba3V2S8", "space_group": "R-3m", "share_of_atoms": 0.347, "formation_energy_eV_per_atom": -1.705, "structure_is_from": "OQMD"}, {"formula": "V5S8", "space_group": "C2/m", "share_of_atoms": 0.173, "formation_energy_eV_per_atom": -1.2, "structure_is_from": "the Materials Project"}], "energy_above_that_mixture_meV_per_atom": 9}, "measured": ["Measured on BaVS3 (hexagonal, P63/mmc): density 4.28 g/cm³ (X-ray diffraction).", "Measured on BaVS3 (P63/mmc): volume 21.97 Å³/atom (diffraction)."], "structure": {"cell": {"a": 5.89, "b": 6.78, "c": 11.882}, "sites": [["Ba", "4c", 0.2952, 0.25, 0.085], ["V", "4c", -0.0089, 0.25, 0.7953], ["S", "4c", 0.3145, 0.25, 0.5475], ["S", "8d", 0.2088, 0.5202, 0.3111]], "relaxed_in": "r²SCAN", "before_relaxation": {"source": "a calculated one from the Open Quantum Materials Database", "space_group": "Pnma", "cell": {"a": 5.647, "b": 6.777, "c": 11.709}, "sites": [["Ba", "4c", 0.243, 0.25, 0.0865], ["V", "4c", 0.0315, 0.25, 0.7713], ["S", "4c", 0.2769, 0.25, 0.583], ["S", "8d", 0.2083, 0.5086, 0.3314]]}}, "notes_on_the_results": {"notes": ["DFT reaches this structure both by itself and after a learned potential has taken the relaxation's first steps. No distortion of lower symmetry was looked for, except any that an order of spins or orbitals brings, so the crystal may be unstable against one.", "Another state ties with parallel spins, which are shown by convention.", "The crystal's relaxation moved far from the starting structure.", "Through its 10 S, Ba shares faces with 2 Ba and 1 V, edges with 4 Ba and 5 V, and corners with 8 Ba and 3 V. Through its 5 S, V shares a face with 1 Ba, edges with 5 Ba and 2 V, and corners with 3 Ba.", "Another structure of this formula, one from the Materials Project in space group Cmc2_1, lies 6 meV per atom above the crystal.", "The magnetic order is undecided, since the lowest states are too close to rank with confidence.", "The gap depends on the order: in r²SCAN and on the same k-points, another state, with opposed spins and no net moment, has a gap that is 0.11 eV wider.", "The band gap is indirect, from a point near k = (0.29, 0.39, 0) to a point near k = (0.43, 0, 0). Both edges of the gap belong to the majority spin. The least direct gap within one spin lies at a point near k = (0, 0.4, 0). Here k is in the reciprocal axes of the conventional cell.", "Without a U, the gap in r²SCAN of a compound with moments on an open d shell can be several times too narrow."]}, "run_times": {"relaxation_and_ground_state": ["The learned potential PET-OMat, first guess at the structure, which DFT may not use (20 atoms): 8 s on 4 vCPUs (Intel Xeon).", "r²SCAN single point, 8 runs (20 atoms): from 12 s (36 k-points, light settings) to 43 s (36 k-points, spin-polarised, light settings) on 4 vCPUs (Intel Xeon), summing to 3.9 min.", "r²SCAN single point, 13 runs (spin-polarised): from 5 s (20 atoms, 36 k-points, light settings) to 39 s (20 atoms, 80 k-points) on 16 vCPUs, summing to 4.6 min.", "r²SCAN relaxation, 2 runs (20 atoms, spin-polarised): 29 s (36 k-points, 8 steps) and 46 s (100 k-points, 11 steps) on 16 vCPUs.", "r²SCAN single point with band energies, 3 runs (20 atoms, 80 k-points, spin-polarised): from 13 s (bands at 22 k-points) to 39 s (bands at 88 k-points) on 16 vCPUs, summing to 68 s.", "Together these used 2.1 vCPU-hours."]}}